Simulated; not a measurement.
{"formula": "Zr2Ti3S2", "space_group": "C2/m", "property": "optical response and colour of a metal", "method": {"name": "r²SCAN", "program": "dft", "known_error": "In our tests on 21 metals, its reflectance near 633 nm missed the measured one by 4 percentage points in the median, but by 19 to 28 in copper, TiN and AuAl₂, and in an earlier test by 38 in VN."}, "notes": ["The spectrum is that of independent particles, without local fields or spin–orbit coupling. The free electrons' damping isn't calculated, but taken as 0.1 eV. The transitions between bands are smeared by 0.1 eV, and their lifetimes, which would smooth peaks and dips, are left out.", "A reflectance is a flat surface's at normal incidence, and the colour is that of its mirror reflection in daylight. They and ε are means over polarisations. The film is free-standing and has that mean ε, and the sunlight is AM1.5G. The sphere is far smaller than the wavelength, and a value for a range is a mean over photon energy.", "The lowest plasmon is taken as the first energy at which ε₁ rises through zero with an ε₂ under 2, or under 5 if that zero is sharp. The strongest peak of energy loss can lie far higher. Over 8 eV ε₁ often grazes zero, so the plasmon can be many eV wide, and another zero could have counted. Its energy hasn't been tested against measurement."], "structure": {"cell": {"a": 9.779, "b": 3.515, "c": 7.286, "beta": 113.43}, "sites": [["Zr", "4i", 0.3646, 0, 0.2044], ["Ti", "2a", 0, 0, 0], ["Ti", "4i", 0.1278, 0, 0.4433], ["S", "4i", 0.3426, 0, 0.777]], "relaxed_in": "r²SCAN", "starting_structure": "a calculated one from the Alexandria database"}, "values": {"unscreened_plasma_energy_of_free_electrons_eV": 2.75, "least_unscreened_plasma_energy_over_polarisations_eV": 2.4, "polarisation_of_plasmon_and_onset": "in the direction in which the crystal conducts best", "lowest_plasmon_eV": 20.17, "interband_onset_eV": null, "reflectance_percent": {"450 nm": 53, "550 nm": 53, "633 nm": 56, "650 nm": 56}, "permittivity_at_633_nm": {"ε1": 0.37, "ε2": 24}, "interband_ε2": {"0.5 eV": 66, "0.75 eV": 55, "1 eV": 42, "1.25 eV": 33, "1.5 eV": 26, "2 eV": 23, "3 eV": 16, "5 eV": 8.0}, "colour_CIELAB": {"L*": 78, "a*": 1, "b*": 0, "C*": 1}, "sunlight_absorbed_by_an_opaque_piece_percent": 42, "daylight_through_a_10_nm_film_percent": 21, "width_of_hyperbolic_range_eV": 0.0, "absorption_of_a_small_sphere_in_water_um2_per_um3": {"400 to 700 nm": 13, "700 to 1350 nm": 4.7}, "mean_interband_ε2_from_800_to_2500_nm": 43}, "ground_state": {"method": "r²SCAN", "program": "dft", "energy_above_hull_meV_per_atom": 67, "magnetic_order": "none"}, "notes_on_the_results": {"notes": ["The free electrons' plasma energy is 2.75 eV (3.2 at 16° from c, 2.5 along b and 2.4 at 39° from a). The plasmon is given for light polarised in the direction in which the crystal conducts best. That polarisation's ε₁ first rises through zero at 0.70 eV, but with an ε₂ of 46 that is too damped to count as a plasmon. The lowest zero that is sharp, or has little loss, is the plasmon at 20.17 eV.", "For light polarised in the direction in which the crystal conducts best, the ε₂ of the transitions between bands is already over 1 at 0.3 eV, the lowest energy that is looked at, so no onset is given. A clear window, in which it stays under 1 just above the plasmon, is looked for only where the plasmon lies under 5 eV.", "At 633 nm, by axis, ε is −0.78 + 25i at 4° from c, 0.30 + 25i along b and 1.6 + 21i nearly perpendicular to the bc plane. Depending on the polarisation, the reflectance runs from 53 to 58%, a contrast of 4 points by the unrounded values.", "The absorption of a small sphere of it in water has no strong, clear peak between 0.5 and 5 eV, but rises to 66 μm² per μm³ by 5 eV. The sphere's plasmon needs ε₁ near −3.5 and a small ε₂.", "From 0.76 eV to 1.56 eV, ε₁ is negative for one polarisation and positive for another, and that is the widest of several such stretches. But to count as hyperbolic it has to be larger in size than ε₂ in both, and no such range is 0.05 eV wide. Within that stretch it comes nearest at 1.04 eV, where ε is −8.1 + 41i along a and 8.9 + 38i perpendicular to the ab plane."]}, "run_times": {"this_property": ["r²SCAN single point with independent-particle optics (7 atoms, 480 k-points, 240-point k-mesh for the optics, 97 bands, k·p interpolation between the k-points): 2.4 min on 4 vCPUs (Intel Xeon)."]}}